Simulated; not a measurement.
{"material": "amorphous As₉Se₉₁", "nominal_atomic_percent": {"As": 9.0, "Se": 91.0}, "how_its_cells_were_made": "A learned potential (a NEP) cooled 6 melts of about 100 atoms (starting temperature 1200 K) at 0.7 K/ps, under 0.3 GPa, and another, PET-MAD, annealed them. VASP, in r²SCAN+rVV10 without spin, then relaxed each glass's atoms and volume at 0 K. The melts were cooled under a load, which was chosen to bring six trial glasses near their measured densities. So fast a quench leaves more disorder than a real glass has, and the composition may really crystallise or unmix.", "cell": "Number 5 of 6. One cell's values scatter about the glass's.", "atoms_in_the_cell": {"As": 10, "Se": 93}, "structure": {"method": "A learned potential's quench, last relaxed in r²SCAN+rVV10 by our DFT code.", "cubic_cell_side_angstrom": 14.66, "positions_angstrom": {"As": [[8.21, 2.87, 1.33], [7.18, 9.66, 1.76], [4.61, 14.27, 3.5], [4.06, 10.29, 8.89], [1.2, 6.93, 6.87], [12.24, 10.72, 3.02], [9.06, 12.79, 13.13], [7.38, 1.83, 6.81], [7.66, 7.82, 8.61], [7.11, 12.99, 5.8]], "Se": [[9.9, 7.9, 7.63], [4.97, 6.87, 0.71], [2.7, 9.72, 0.08], [0.0, 0.68, 7.59], [5.97, 4.98, 7.27], [13.83, 2.82, 7.43], [13.53, 6.37, 7.25], [10.04, 11.51, 8.27], [8.75, 9.46, 3.69], [0.74, 8.56, 3.64], [11.7, 4.32, 4.74], [7.68, 5.9, 10.13], [3.91, 1.7, 4.48], [13.87, 11.7, 14.52], [12.41, 13.12, 10.13], [9.89, 5.14, 10.02], [2.0, 13.49, 10.51], [10.41, 11.97, 6.03], [9.6, 2.08, 7.89], [13.7, 5.11, 0.52], [0.7, 7.34, 12.74], [2.85, 13.59, 8.26], [7.81, 14.28, 4.07], [0.63, 11.54, 5.62], [6.66, 0.02, 11.31], [7.17, 14.38, 7.86], [10.62, 11.08, 12.33], [11.45, 1.39, 2.59], [3.45, 10.2, 11.24], [0.42, 10.44, 9.11], [1.46, 0.24, 1.71], [4.26, 7.92, 8.52], [1.35, 3.93, 12.6], [7.2, 1.28, 13.21], [3.81, 12.5, 11.58], [0.13, 3.67, 9.49], [11.12, 9.45, 8.85], [3.63, 4.94, 10.58], [1.3, 7.89, 0.32], [3.79, 5.16, 14.24], [7.35, 9.97, 5.51], [12.18, 13.64, 6.02], [12.06, 6.09, 13.82], [1.19, 6.43, 4.53], [2.87, 7.13, 10.32], [7.04, 11.55, 13.46], [13.39, 11.07, 10.65], [6.36, 11.04, 8.93], [12.24, 13.32, 0.3], [14.39, 11.38, 2.12], [2.27, 4.76, 7.21], [4.75, 7.96, 3.86], [9.5, 0.82, 1.36], [10.76, 11.89, 1.45], [12.04, 1.85, 10.94], [11.97, 8.48, 2.1], [10.28, 9.43, 13.93], [4.14, 4.93, 5.76], [2.35, 13.31, 3.16], [13.94, 10.27, 7.04], [13.17, 8.02, 12.79], [13.45, 7.02, 9.52], [4.09, 2.86, 2.45], [2.23, 9.97, 4.85], [4.65, 12.93, 5.47], [5.75, 4.5, 2.94], [10.69, 2.24, 4.74], [2.23, 14.01, 14.32], [12.68, 13.87, 3.85], [14.29, 3.13, 14.1], [7.06, 11.99, 1.13], [10.12, 6.16, 4.39], [11.96, 7.59, 4.33], [6.09, 8.02, 5.93], [9.6, 7.68, 12.43], [7.54, 9.53, 10.29], [8.83, 6.4, 1.17], [2.41, 1.1, 7.65], [7.62, 3.28, 3.62], [13.08, 4.85, 10.5], [4.69, 8.68, 13.92], [8.62, 2.9, 12.22], [5.15, 10.05, 2.93], [5.89, 2.89, 8.36], [8.71, 13.6, 10.88], [7.85, 6.78, 13.73], [10.84, 2.56, 12.87], [13.49, 0.13, 11.52], [3.57, 1.02, 13.36], [10.05, 4.39, 1.02], [2.06, 1.87, 11.75], [5.16, 4.75, 12.37], [10.14, 4.36, 7.82]]}}, "density": {"method": "The volume that VASP's r²SCAN+rVV10 gave after the learned potential's quench.", "known_error": "It was about 4% under the measured density in 32 chalcogenide glasses and films.", "g_per_cm3": 4.27}, "thermal_conductivity": {"method": "Calculated by the harmonic theory of Allen and Feldman, in r²SCAN+rVV10 without spin, by our plane-wave PAW DFT code. That relaxed the cell's atoms again at its volume, to 0.003 eV/Å, and found its force constants by perturbation theory, at 300 eV and Γ. They were interpolated to 4×4×4 wavevectors. The long-ranged forces of the Born charges are left out in this cell, where the filled and empty levels at that k-point, which may be a defect's, lie within 0.5 eV, and the levels there are smeared by 0.05 eV. A mode's diffusivity sums its couplings to the others by the heat flux, and we gave that sum's delta function a Gaussian's standard deviation of 0.34 meV, which is four spacings of the lower half of the modes. The modes have Bose–Einstein statistics, and the structure is frozen at every temperature. Anharmonicity, the long free paths of sound waves, any electrons' heat and a film's interfaces are left out.", "known_error": "It usually reads low, and it failed its check on changes. For about 35 chalcogenide glasses and films at room temperature, it gave a median of about 0.75 of the measured value, and 0.6 to 1.15 for eight in ten. Most bulk selenides read about 0.7, as did Ge₂Sb₂Te₅, the best-measured film, while one laboratory's films and two Te-rich glasses mostly read high. It followed the changes among bulk Ge–Ga–Se glasses, but among like tellurides it did worse than assuming none. Other temperatures are unchecked, and many such glasses soften or crystallise below 600 K.", "at_300_k_w_per_m_k": 0.126, "along_x_y_and_z_at_300_k_w_per_m_k": [0.113, 0.141, 0.122], "by_temperature_w_per_m_k": {"100 K": 0.116, "150 K": 0.122, "200 K": 0.124, "250 K": 0.125, "300 K": 0.126, "400 K": 0.126, "500 K": 0.126, "600 K": 0.127}}, "run_times": ["r²SCAN+rVV10 relaxation, perturbation theory and Allen–Feldman sums in our DFT code (103 atoms): 1,140 s on 16 vCPUs (AMD EPYC)."]}